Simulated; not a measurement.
{"formula": "Na2U2O7", "space_group": "C2/m", "property": "orbital make-up of the electronic states", "method": {"name": "r²SCAN, with Löwdin's projections of the states", "program": "our DFT code", "known_error": "In our tests on 61 crystals, our DFT code and VASP agreed within 0.05 eV on a centre and 1 point on a share nine times in ten, but another choice of orbitals often changes a share by 10 to 60% of itself, and typically moves a centre by 0.1 eV, or by 0.3 for an early metal's d and 0.7 for a metal's p."}, "notes": ["Our DFT code projects the states on free atoms' orbitals, made orthogonal by Löwdin's method, and our own script averages over energy, so counts and shares are approximate.", "A shell's centre is the mean energy of the middle 80% of its filled states, over all its element's atoms, and its marks are the means around their 10% and 90% points. Its count includes its share of the bonds, so a formally empty shell has one too.", "What a shell has below the lowest energy that is counted, as in the 2s bands of N, O and F, is left out, so its count can be short.", "Energies are from the valence-band top, and states are counted down to −12 eV. A shell may have gaps between its marks, so its centre is a mean and needn't be a level. Weight in a distant band can pull a mark far out, and the centre too.", "In reality the 5f states of U are much changed by spin–orbit coupling and by correlation, which are left out, so their figures are only a rough guide.", "The shares of the highest filled and the lowest empty state are means over any states that are degenerate with them. Those within 0.3 eV can differ, since a flatter band nearby can outweigh that state.", "The rest of the states lies in shells that aren't named, such as most elements' outer s, or in no orbital, as between the atoms. Most metals' empty p shells aren't projected on, so their neighbours' counts and shares take in part of that weight.", "The d shell of U is wide enough to take in part of the neighbours' states, so its weight in the filled states can be too high.", "The remaining notes are on the crystal's structure and ground state.", "Where empty 5f levels set the gap, that in r²SCAN can be far narrower than a hybrid functional's, and we haven't tested it against measurement.", "With spin–orbit coupling a gap in r²SCAN is usually too narrow, so it needn't be nearer the real one than the gap without."], "values": {"filled_shells": {"U 6d": {"electrons_per_atom": 1.7, "centre_eV": -3.49, "lower_mark_eV": -4.4, "upper_mark_eV": -2.3}, "U 5f": {"electrons_per_atom": 2.5, "centre_eV": -2.01, "lower_mark_eV": -3.3, "upper_mark_eV": -0.6}, "O 2p": {"electrons_per_atom": 4.5, "centre_eV": -2.45, "lower_mark_eV": -4.0, "upper_mark_eV": -0.8}}, "shares_within_0.3_eV_of_the_valence_band_top_percent": {"O 2p": 70, "U 5f": 20, "the rest": 10}, "shares_within_0.3_eV_of_the_conduction_band_bottom_percent": {"U 5f": 97, "O 2p": 2, "U 6d": 1, "the rest": 1}, "shares_of_the_highest_filled_state_percent": {"O 2p": 66, "U 5f": 23, "the rest": 11}, "shares_of_the_lowest_empty_state_percent": {"U 5f": 99}}, "structure": {"cell": {"a": 12.808, "b": 7.806, "c": 6.902, "beta": 111.59}, "sites": [["Na", "2a", 0, 0, 0], ["Na", "2b", 0, 0.5, 0], ["Na", "4h", 0, 0.2452, 0.5], ["U", "4e", 0.25, 0.25, 0], ["U", "4i", 0.2593, 0, 0.5426], ["O", "4i", 0.1053, 0, 0.4487], ["O", "4i", 0.2889, 0, 0.8987], ["O", "4i", 0.4148, 0, 0.6324], ["O", "8j", 0.0954, 0.21, 0.8904], ["O", "8j", 0.243, 0.2957, 0.6809]], "relaxed_in": "r²SCAN", "starting_structure": "a calculated one from the Materials Project"}, "ground_state": {"method": "r²SCAN", "program": "our DFT code", "energy_above_hull_meV_per_atom": 0, "magnetic_order": "none"}, "notes_on_the_results": {"notes": ["The remaining notes are on the crystal's structure and ground state.", "The crystal's relaxation began in space group P2_1/c with 44 atoms in the primitive cell, and ended within 0.03 Å of the higher symmetry of space group C2/m."]}, "run_times": {"this_property": ["Our DFT code, r²SCAN single point with density of states (22 atoms, 4×4×4 k-mesh, 9×9×9 k-mesh for the density of states): 74 s on 16 vCPUs (Intel Xeon)."]}}